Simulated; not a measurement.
{"formula": "Pd3Ge", "space_group": "Pnma", "property": "optical response and colour of a metal", "method": {"name": "r²SCAN", "program": "dft", "known_error": "In our tests on 21 metals, its reflectance near 633 nm missed the measured one by 4 percentage points in the median, but by 19 to 28 in copper, TiN and AuAl₂, and in an earlier test by 38 in VN."}, "notes": ["The spectrum is that of independent particles, without local fields or spin–orbit coupling. The free electrons' damping isn't calculated, but taken as 0.1 eV. The transitions between bands are smeared by 0.1 eV, and their lifetimes, which would smooth peaks and dips, are left out.", "A reflectance is a flat surface's at normal incidence, and the colour is that of its mirror reflection in daylight. They and ε are means over polarisations. The film is free-standing and has that mean ε, and the sunlight is AM1.5G. The sphere is far smaller than the wavelength, and a value for a range is a mean over photon energy.", "The lowest plasmon is taken as the first energy at which ε₁ rises through zero with an ε₂ under 2, or under 5 if that zero is sharp."], "structure": {"cell": {"a": 5.777, "b": 7.744, "c": 5.418}, "sites": [["Pd", "4c", -0.0007, 0.25, 0.0775], ["Pd", "8d", 0.1875, 0.0423, 0.6882], ["Ge", "4c", 0.4115, 0.25, 0.979]], "relaxed_in": "r²SCAN", "starting_structure": "a guess, made by putting other elements into another crystal's structure, and relaxing or resizing it with learned potentials"}, "values": {"unscreened_plasma_energy_of_free_electrons_eV": 2.51, "least_unscreened_plasma_energy_over_polarisations_eV": 2.39, "polarisation_of_plasmon_and_onset": "none, as they are those of the mean ε", "lowest_plasmon_eV": null, "interband_onset_eV": null, "reflectance_percent": {"450 nm": 52, "550 nm": 58, "633 nm": 59, "650 nm": 59}, "permittivity_at_633_nm": {"ε1": -3.6, "ε2": 23}, "interband_ε2": {"0.5 eV": 66, "0.75 eV": 63, "1 eV": 52, "1.25 eV": 39, "1.5 eV": 29, "2 eV": 22, "3 eV": 12, "5 eV": 6.9}, "plasmonic_quality_−ε1/ε2_at_633_nm": 0.16, "colour_CIELAB": {"L*": 80, "a*": 0, "b*": 5, "C*": 5}, "sunlight_absorbed_by_an_opaque_piece_percent": 40, "daylight_through_a_10_nm_film_percent": 23, "width_of_hyperbolic_range_eV": 0.0, "absorption_of_a_small_sphere_in_water_um2_per_um3": {"400 to 700 nm": 17, "700 to 1350 nm": 4.4}, "mean_interband_ε2_from_800_to_2500_nm": 49}, "ground_state": {"method": "r²SCAN", "program": "dft", "energy_above_hull_meV_per_atom": 0, "magnetic_order": "none"}, "notes_on_the_results": {"notes": ["The free electrons' plasma energy is 2.51 eV (2.4 along a, 2.6 along b and 2.6 along c). The mean ε₁ first rises through zero at 0.27 eV, but with an ε₂ of 102 that is too damped to count as a plasmon. The mean ε has no plasmon up to 24 eV.", "The mean ε₂ of the transitions between bands is already over 1 at 0.3 eV, the lowest energy that is looked at, so no onset is given.", "At 633 nm, depending on the polarisation, it reflects 59% along a, 58% along b and 61% along c, a contrast of 3 points.", "The absorption of a small sphere of it in water has no strong, clear peak between 0.5 and 5 eV, but rises to 65 μm² per μm³ by 5 eV. The sphere's plasmon needs ε₁ near −3.5 and a small ε₂.", "From 0.89 eV to 1.27 eV, ε₁ is negative for one polarisation and positive for another, and that is the widest of several such stretches. But to count as hyperbolic it has to be larger in size than ε₂ in both, and no such range is 0.05 eV wide. Within that stretch it comes nearest at 0.98 eV, where ε is 1.7 + 49i along a, −6.2 + 56i along b and 6.0 + 57i along c."]}, "run_times": {"this_property": ["r²SCAN single point with independent-particle optics (16 atoms, 240 k-points, 134 empty bands): 91 min on 16 vCPUs (AMD EPYC)."]}}